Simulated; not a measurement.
{"step": "CHCHCH* → C2H2* + CH*", "face": "Ir(100)", "about": "Part of a network of reactions for the thermal atomic layer deposition of Ir on itself. The slab was cut from the crystal at rev-vdW-DF2's lattice (a = 3.859 Å), and is 7.7 Å thick, with its lowest 60% of atoms held. In rev-vdW-DF2 its surface energy is 22% above that of the lowest face that was tried, (111). In rev-vdW-DF2's tests of this slab with Cl, CO and an adatom, a finer k-mesh than the energies' moved an energy of adsorption by up to 0.009 eV (0.5%), a wider cell (where the site was the same) by 0.02 eV (0.9%), and more held layers by 0.06 eV (3.3%), where the percentages are of those energies' mean size. This face is as it was cut. A real clean Ir(100) takes on a denser, nearly hexagonal top layer, which many adsorbates undo, and which wasn't calculated.", "method": "Plane-wave PAW DFT in our DFT code. rev-vdW-DF2 made the structures and vibrations, from starts that learned potentials proposed, and r²SCAN+rVV10, optB88-vdW and RPBE are single points on those structures. optB88-vdW is close kin to rev-vdW-DF2, so their agreement shows little, and RPBE has no dispersion, so it binds large fragments too weakly. A star marks what is adsorbed. Each fragment is alone in its cell on a clean face, where a film that grows is crowded and rough. Energies are electronic, with no zero-point energy unless they say so. The slab is Ir80, with its lowest 48 atoms held, in a cell of 1.19 nm² by 25 Å, with a dipole correction. Its k-mesh is 2×2 shifted for structures and 3×3 shifted for energies, which are extrapolated from a Gaussian smearing of 0.2 eV. Each energy had a search for lower electronic states. rev-vdW-DF2's also tested for a magnet, and the other methods have spin only where it found one. Wavenumbers are with the slab held still, so by the reduced mass the stretch of a bond to one of its atoms is too low, by up to about half where that atom is much the lighter. Reactants and products are each at their lowest found, and apart, from runs that aren't among those timed here. Atoms count as bonded within 1.22 times the sum of their covalent radii plus 0.1 Å, and hollows of different stacking aren't told apart.", "search": "The learned potential PET-MAD began 18 scans and 40 guesses with the bonds half made, and refined the lowest, which it also tried at 24 other places. Another learned potential climbed from 32 copies of the lowest tops. DFT tried 1 of the lowest paths, and a lower one may exist. Moves between sites and conformers are taken to be faster than the step. One calculator jumped between all these structures, which is the likely cause of any warning on its trajectory's energy.", "known_errors": ["Against 15 barriers of small molecules on Ru, Rh, Ir and NiAl, derived from measurements (three are those of functionals that match molecular beams, one of them RPBE), the mean absolute error was 0.41 eV (46% of the mean size) in rev-vdW-DF2, 0.50 (55%) in r²SCAN+rVV10, 0.35 (39%) in optB88-vdW and 0.16 (18%) in RPBE. On average rev-vdW-DF2 put the 7 from the gas 0.56 eV (77%) too low, the 5 splittings on the surface 0.29 eV (31%) too low and the 3 recombinations 0.28 eV (22%) too high. In rev-vdW-DF2, 29 differences between them of over 0.2 eV (0.87 on average) were 58% off, and 86% had the right sign. So rev-vdW-DF2 missed our pass mark (0.2 eV and 25%, with differences under 50% off and 85% right in sign). RPBE met it. Trends between faces are barely tested. No measured case had a halogen, a precursor or a large ligand, or was on Mo or a silicide.", "A random 162 steps were searched again on PET-MAD alone, about three times as hard and from another seed. In rev-vdW-DF2 its top was over 0.1 eV lower (about 14% of a typical barrier) in 24, and that much higher in 11. Only 10 of the lower ones were converged saddles that lead to the products, and those were at most 0.5 eV lower.", "As a test of the program alone, VASP made r²SCAN+rVV10 single points on the same structures for 1099 steps of smaller fragments without spin. Its barriers differed from our DFT code's by a mean 0.004 eV (0.6% of their mean size), and by at most 0.03."], "outcome": "The top is a saddle that was converged on DFT's forces, with a negative curvature along its mode. DFT relaxations from its two sides gave the structures before and after it. Those could stop at 0.05 eV/Å, so either may be a shelf and no true minimum.", "top_above_the_reactants_eV": {"rev-vdW-DF2": 0.96, "r²SCAN+rVV10": 0.93, "optB88-vdW": 1.0, "RPBE": 0.99, "range": "0.07 eV, 7% of their mean size (0.07 eV without RPBE)"}, "reaction_energy_eV": {"rev-vdW-DF2": -0.63, "r²SCAN+rVV10": -0.71, "optB88-vdW": -0.52, "RPBE": -0.61, "range": "0.19 eV, 31% of their mean size (0.19 eV without RPBE)", "signs": "agree"}, "rates": {"about": "By transition-state theory, at kT/h over the highest in free energy of the top and the two sides, with no tunnelling, diffusion or count of equivalent paths. Where two fragments meet, a constant is per site, and is to be multiplied by both coverages. The adsorbate's atoms vibrate harmonically on a rigid slab, with imaginary modes and those under 50 cm⁻¹ raised to that, which understates the entropy of what is loosely bound.", "°C": [200, 300, 400], "forward": {"rev-vdW-DF2_zero_point_change_to_the_top_eV": -0.08, "rev-vdW-DF2_prefactor_over_the_top_at_300_°C_per_s": "5.4e+12", "log10_rate_constant_per_s": {"rev-vdW-DF2": [3.3, 5.0, 6.2], "r²SCAN+rVV10": [3.6, 5.2, 6.4], "optB88-vdW": [2.8, 4.6, 5.9], "RPBE": [3.0, 4.8, 6.0], "range": [0.8, 0.6, 0.5], "range_without_RPBE": [0.8, 0.6, 0.5]}}, "backward": {"rev-vdW-DF2_zero_point_change_to_the_top_eV": 0.02, "rev-vdW-DF2_prefactor_over_the_top_at_300_°C_per_s": "5.2e+12", "log10_rate_constant_per_s": {"rev-vdW-DF2": [-4.4, -1.4, 0.7], "r²SCAN+rVV10": [-4.9, -1.8, 0.3], "optB88-vdW": [-3.7, -0.8, 1.2], "RPBE": [-4.4, -1.4, 0.7], "range": [1.2, 1.0, 0.9], "range_without_RPBE": [1.2, 1.0, 0.9]}}}, "in_rev-vdW-DF2": {"apart": {"CHCHCH*": "C to 2 Ir (×2)", "CH*": "C to 4 Ir", "C2H2*": "C to 2 Ir (×2)"}, "along_the_path": {"before": {"eV_against_the_top_on_the_structures_mesh": -0.95, "parting_C3–C5_Å": 1.43, "bonded": "C to 2 Ir (×2)"}, "top": {"eV_against_the_top_on_the_structures_mesh": 0.0, "parting_C3–C5_Å": 2.02, "bonded": "C to 2 Ir (×3)"}, "after": {"eV_against_the_top_on_the_structures_mesh": -1.15, "parting_C3–C5_Å": 3.04, "bonded": "C to 2 Ir (×2); C to 4 Ir"}}, "at_the_top": {"bonds_to_the_slab_Å": {"C1–Ir(s)": [2.04, 2.15], "C3–Ir(s)": [2.14, 2.15], "C5–Ir(s)": [1.93, 1.97]}, "own_bonds_Å": {"C1–H2": 1.1, "C1–C3": 1.44, "C3–H4": 1.09, "C5–H6": 1.1}, "bader_charge_e": -0.51, "bader_charges_e": {"C1": -0.23, "H2": 0.08, "C3": -0.24, "H4": 0.08, "C5": -0.29, "H6": 0.1}, "work_function_eV": {"clean": 5.81, "with_it": 5.21}, "d_band_centre_of_the_bonded_atoms_when_clean_eV": -2.02, "largest_move_of_a_slab_atom_Å": 0.2, "wavenumbers_cm-1": "326i 258 316 345 475 507 599 646 713 782 867 923 1022 1142 1152 2999 3026 3036", "structure_Å": "C1 0.00 0.00 1.61; H2 0.13 -0.65 2.49; C3 -1.03 1.00 1.68; H4 -1.65 1.08 2.57; C5 0.04 2.69 1.45; H6 0.08 3.00 2.50; Ir(s) -1.49 -0.38 0.10; Ir(s) 1.32 -0.27 0.09; Ir(s) -1.46 2.48 0.19; Ir(s) 1.40 2.47 0.09"}}, "run_times": ["a search for a fragment's poses with the learned potential PET-MAD (86 atoms): 598 s on 16 vCPUs (Intel Xeon).", "a search for a step's saddles with the learned potential PET-MAD (86 atoms): 1,737 s on 16 vCPUs (Intel Xeon).", "rev-vdW-DF2 search for a saddle and its ends in our DFT code, with the learned potential PET-MAD choosing the steps (86 atoms): 1,076 s on 16 vCPUs (Intel Xeon).", "rev-vdW-DF2 relaxation of a slab in our DFT code (80 atoms): 58 s on 16 vCPUs (Intel Xeon).", "rev-vdW-DF2 single point on a slab in our DFT code, with a search for lower electronic states, 3 runs (80 to 86 atoms): 29 to 675 s each on 16 vCPUs (AMD EPYC).", "r²SCAN+rVV10 single point on a slab in our DFT code, with a search for lower electronic states, 2 runs (80 to 86 atoms): 193 to 1,080 s each on 16 vCPUs (AMD EPYC, Intel Xeon).", "optB88-vdW single point on a slab in our DFT code, with a search for lower electronic states, 2 runs (80 to 86 atoms): 49 to 139 s each on 16 vCPUs (AMD EPYC).", "RPBE single point on a slab in our DFT code, with a search for lower electronic states, 2 runs (80 to 86 atoms): 52 to 56 s each on 16 vCPUs (AMD EPYC).", "searches for saddles and their ends with a learned potential, and not DFT (86 atoms): 12 s on one shared H100.", "rev-vdW-DF2 force constants of an adsorbate by finite differences in our DFT code (86 atoms): 1,895 s on 16 vCPUs (Intel Xeon)."]}